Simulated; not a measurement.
{"formula": "MgCdTe2", "space_group": "P3m1", "property": "point defect", "of": {"defect": "Li on Mg's site"}, "method": {"name": "DD-RSH-CAM supercell at one k-point, with the atoms held where r²SCAN+rVV10 left them after a search in PBEsol, and corrected for its size", "program": "VASP 6.6.1, with our DFT code for the band gap and the permittivities, and pydefect 0.10.1 for the correction", "known_error": "Four deep acceptors' levels were 0.4 to 1.2 eV deeper than measured."}, "notes": ["Charges from +1 to −1 were calculated, in a supercell of 48 atoms whose images lie 11.8 Å apart. There, at one mean-value k-point, away from Γ, VASP relaxed ten defect structures with PBEsol, and then, with r²SCAN+rVV10, the best at each charge that the defect held. A relaxation stops, often at its first step in the second functional, once it is predicted to gain under 4 meV more in the first or 8 meV in the second, and that gain is counted. One that runs out of steps may have up to 50 meV left. The size correction (after Kumagai and Oba) uses a static permittivity of 8.5 to 8.7 by axis.", "VASP then ran DD-RSH-CAM on four of the defect's structures and on the perfect cell, with the atoms held. Those are the states that were stable in r²SCAN or might become so, and the hybrid hasn't tested any other charge. The valence-band top is the perfect cell's highest level, moved by r²SCAN's step from its k-point to the true top, and the gap of 2.8 eV is DD-RSH-CAM's by our DFT code. These values leave out spin–orbit coupling, which narrows the ground state's gap by 0.25 eV. DD-RSH-CAM's share of exact exchange falls from 100% at short range to 17% at long range, which is the inverse of the crystal's electronic permittivity, and is half way between at 0.4 Å.", "This Li has no valence electron left to give once the defect's charge is −1, so at +1 the further holes are on the host's atoms. Only the nearest neighbours are listed, so longer bonds may be left out.", "The remaining notes are on the crystal's structure and ground state.", "The gap in r²SCAN+rVV10 is typically 20 to 30% too narrow, by our tests.", "With spin–orbit coupling a gap in r²SCAN+rVV10 is usually too narrow, so it needn't be nearer the real one than the gap without."], "caution": "Some of these results are doubtful; see the notes after them.", "values": {"host_band_gap_eV": 2.79, "stable_charges": [1, -1], "further_charges_may_be_stable": true, "transition_levels": [{"charges": "+1/-1", "above_valence_band_eV": 0.25, "below_conduction_band_eV": 2.54}]}, "structure": {"cell": {"a": 4.584, "c": 7.483}, "sites": [["Mg", "1a", 0, 0, 0], ["Cd", "1b", "1/3", "2/3", 0.4951], ["Te", "1a", 0, 0, 0.6266], ["Te", "1b", "1/3", "2/3", 0.1175]], "relaxed_in": "r²SCAN+rVV10", "starting_structure": "a calculated one from the Alexandria database"}, "ground_state": {"method": "r²SCAN+rVV10", "program": "our DFT code", "energy_above_hull_meV_per_atom": 4, "magnetic_order": "none"}, "notes_on_the_results": {"notes": ["As the Fermi level rises through the gap, the defect's charge goes from +1 to −1. (+1/−1) lies 0.25 eV above the valence-band top and 2.54 eV below the conduction-band bottom. It takes more than one electron at once (negative U), and there the charge 0 lies 0.10 eV higher by a hydrogen-like estimate.", "Counting from the valence-band top, the study from r²SCAN+rVV10's energies, in HSE06's gap of 2.2 eV, has (0/−1) shallow, about 0.15 eV from the valence-band top by a hydrogen-like model.", "At a charge of −1, it has 4 Te at 2.73 Å, where Mg had 4 Te at 2.79 Å. At a charge of +1, it has 4 Te at 2.60 to 2.79 Å, where Mg had 4 Te at 2.79 Å, and lies 0.6 Å off the site, and 2 Te atoms have moved 0.9 to 1.0 Å off their sites, and two Te have formed a bond of 2.80 Å.", "These further numbers aren't settled. Another state at a charge of 0 isn't counted, since a carrier has a wide orbital, which in so small a cell gains too much by exchange with itself. If it is counted, then by DD-RSH-CAM's own states, at +1, 0 and −1, (+1/0) lies 0.18 eV above the valence-band top, and (0/−1) lies 0.33 eV above the valence-band top. The energy of so spread a hole depends on the cell. At its one k-point, the perfect crystal's highest filled level lies 0.17 eV below the valence-band top, and the hole gains up to 0.25 eV by exchange with itself.", "A charge of 0 came out stable in r²SCAN, and here its energy is only an estimate, so the level that skips it may be false.", "Another form of this crystal is 1 meV per atom lower, so this one may be unstable to a distortion that this supercell can't hold."]}, "run_times": {"this_property": ["Our DFT code, r²SCAN DFPT permittivity and Born charges with their ground state (4 atoms, 144 k-points, further k-points of its own for the field's response): 47 s on 4 vCPUs (AMD EPYC).", "Our DFT code, RPA@r²SCAN dielectric matrix at one q-point with its ground state (4 atoms, 9 k-points, 1,222 empty bands, 150 eV screening cutoff): 15 s on 16 vCPUs (AMD EPYC).", "Our DFT code, DD-RSH-CAM single point (4 atoms, 75 k-points): 18 s on 16 vCPUs (AMD EPYC).", "Our DFT code, DD-RSH-CAM's screened stand-in single point with band energies (4 atoms, 75 k-points, bands at 1 k-point): 25 s on 16 vCPUs (AMD EPYC).", "Our DFT code, r²SCAN single point, 2 runs (4 atoms): 5 s (75 k-points) and 7 s (320 k-points) on 4 vCPUs (AMD EPYC).", "Our DFT code, r²SCAN single point with band energies, 3 runs (4 atoms): from 5 s (75 k-points, bands at 7 k-points) to 9 s (75 k-points, bands at 68 k-points) on 4 vCPUs (AMD EPYC), summing to 22 s.", "Our DFT code, HSE06 single point with band energies (4 atoms, 75 k-points, bands at 1 k-point): 17 s on 16 vCPUs (AMD EPYC).", "Our DFT code, r²SCAN DFPT Γ-point phonons, permittivity and Born charges with their ground state (4 atoms, 144 k-points, further k-points of its own for the field's response): 69 s on 4 vCPUs (AMD EPYC).", "pydefect, finite-size charge corrections, 14 runs: 2 to 3 s each on 4 vCPUs, summing to 29 s.", "Its runs, timed or not, include those on the perfect crystal, and the semilocal search for the defect's structures."]}}